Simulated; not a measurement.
{"formula": "ScOF", "space_group": "P2_1/c", "property": "Bader charges", "method": {"name": "r²SCAN, with Bader's analysis of the density", "program": "our DFT code", "known_error": "In our tests on over 100 crystals, our DFT code's and VASP's mean charges of an element differed by 0.01 e in the median, and by about 0.3 e at most, in perchlorates, where our DFT code's match a calculation with all the electrons."}, "notes": ["A Bader charge is not an oxidation state: in a salt it's usually smaller, and in an alloy it also counts how the atoms share the space.", "Our own script averages the atoms' charges, and gives any maximum of the density on a bond between two like atoms of a non-metal or metalloid to those atoms.", "The remaining notes are on the crystal's structure and ground state.", "The gap in r²SCAN is typically 20 to 30% too narrow, by our tests."], "caution": "The crystal's structure or ground state is in some doubt; see the notes after the results.", "structure": {"cell": {"a": 5.167, "b": 5.146, "c": 5.237, "beta": 99.78}, "sites": [["Sc", "4e", 0.1919, 0.0274, 0.2876], ["O", "4e", 0.0441, 0.7462, 0.5124], ["F", "4e", 0.4424, 0.1725, 0.6597]], "relaxed_in": "r²SCAN", "starting_structure": "a calculated one from the Materials Project"}, "values": {"mean_charges_e": {"Sc": 2.15, "O": -1.34, "F": -0.81}, "mean_basin_volumes_Å3": {"Sc": 8.3, "O": 12.9, "F": 13.1}}, "ground_state": {"method": "r²SCAN", "program": "our DFT code", "energy_above_hull_meV_per_atom": 0, "magnetic_order": "none"}, "notes_on_the_results": {"notes": ["The remaining notes are on the crystal's structure and ground state.", "Learned potentials relaxed some other structures of this formula and put them higher, and DFT didn't calculate them, so one may still be lower."]}, "run_times": {"this_property": ["Our DFT code, r²SCAN single point with Bader charges (12 atoms, 280 k-points): 10 s on 4 vCPUs (AMD EPYC)."]}}